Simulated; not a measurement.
{"formula": "AuSe2Br", "space_group": "Cm", "property": "orbital make-up of the electronic states", "method": {"name": "r²SCAN+rVV10, with Löwdin's projections of the states", "program": "our DFT code", "known_error": "In our tests on 61 crystals, our DFT code and VASP agreed within 0.05 eV on a centre and 1 point on a share nine times in ten, but another choice of orbitals often changes a share by 10 to 60% of itself, and typically moves a centre by 0.1 eV, or by 0.3 for an early metal's d and 0.7 for a metal's p."}, "notes": ["Our DFT code projects the states on free atoms' orbitals, made orthogonal by Löwdin's method, and our own script averages over energy, so counts and shares are approximate.", "A shell's centre is the mean energy of the middle 80% of its filled states, over all its element's atoms, and its marks are the means around their 10% and 90% points. Its count includes its share of the bonds, so a formally empty shell has one too.", "Energies are from the Fermi level, and states are counted down to −12 eV, or −17 for Se 4p and Br 4p. A shell may have gaps between its marks, so its centre is a mean and needn't be a level. Weight in a distant band can pull a mark far out, and the centre too.", "Densities of states are of both spins, and are converged to about 5%, except beside narrow peaks and in dips. Those at the Fermi level are averaged over about 0.1 eV, so beside a steep edge they take in its tail.", "The rest of the states lies in shells that aren't named, such as most elements' outer s, or in no orbital, as between the atoms. Most metals' empty p shells aren't projected on, so their neighbours' counts and shares take in part of that weight.", "These states are calculated without spin–orbit coupling, which would split Au 5d, Br 4p and Se 4p."], "caution": "The crystal's structure or ground state is in some doubt; see the notes after the results.", "values": {"filled_shells": {"Au 5d": {"electrons_per_atom": 9.3, "centre_eV": -5.02, "lower_mark_eV": -6.7, "upper_mark_eV": -3.3}, "Se 4p": {"electrons_per_atom": 4.1, "centre_eV": -4.2, "lower_mark_eV": null, "upper_mark_eV": -1.5}, "Br 4p": {"electrons_per_atom": 5.4, "centre_eV": -2.16, "lower_mark_eV": -4.6, "upper_mark_eV": -1.1}}, "states_at_the_fermi_level_per_eV_per_atom": 0.045, "mean_states_per_eV_per_atom_in_ranges_from_the_fermi_level": {"−1.5 to 0 eV": 0.49, "−0.3 to 0 eV": 0.023, "0 to 0.3 eV": 0.23, "0 to 1.5 eV": 0.37}, "shares_at_the_fermi_level_percent": {"Se 4p": 62, "Au 5d": 21, "Br 4p": 11, "the rest": 6}, "states_at_the_fermi_level_per_eV_per_atom_of_its_element": {"Au 5d": 0.038, "Se 4p": 0.055, "Br 4p": 0.02}}, "structure": {"cell": {"a": 12.409, "b": 3.737, "c": 4.46, "beta": 104.04}, "sites": [["Au", "2a", 0, 0, 0], ["Se", "2a", 0.4208, 0, 0.6306], ["Se", "2a", 0.5779, 0, 0.3639], ["Br", "2a", 0.244, 0, 0.9149]], "relaxed_in": "r²SCAN+rVV10", "starting_structure": "a calculated one from the Open Quantum Materials Database"}, "ground_state": {"method": "r²SCAN+rVV10", "program": "our DFT code", "energy_above_hull_meV_per_atom": 23, "magnetic_order": "none"}, "notes_on_the_results": {"notes": ["Part of Se 4p lies far down, among the s bands, which pull its lower mark down to −7.2 eV, so that isn't given as a value.", "Within 1.5 eV of the Fermi level the density of states, per eV and atom and averaged over about 0.1 eV, is highest (1.36) at −1.40 eV. It stays above half of that from −2.68 to −0.98 eV, which reaches beyond those 1.5 eV. Within 1.5 eV of the Fermi level it is lowest (0.022) at −0.10 eV.", "The remaining notes are on the crystal's structure and ground state.", "Another structure of this formula, one from Alexandria in space group Cmcm, lies 18 meV per atom below the crystal.", "The ground state's bands, in r²SCAN+rVV10, touch or overlap only slightly, and that functional can close a real gap."]}, "run_times": {"this_property": ["Our DFT code, r²SCAN+rVV10 single point with density of states (4 atoms, 800 k-points, 4,860-point k-mesh for the density of states): 22 s on 16 vCPUs (AMD EPYC)."]}}